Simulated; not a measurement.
{"formula": "Ca4LaAg2", "space_group": "P2_1/m", "property": "relaxed structure and formation energy", "method": {"name": "r²SCAN", "program": "dft", "known_error": "On alloys and other crystals with few anions or none in our tests, it missed measured formation enthalpies by 0.05 eV per atom and volumes by 1.5% on average. Its competing phases and elements may have used any of our builds. Put on one zero, their energies agreed within 0.13 meV per atom in nine of ten, but about one magnetic run in fifty ended in another state."}, "notes": ["A learned potential took the relaxation's first steps, and DFT finished it. No distortion of lower symmetry was looked for, except any that an order of spins or orbitals brings, so the crystal may be unstable against one.", "The hull is built from a list of measured and predicted phases of these elements, in the same method. Most of those were relaxed by a learned potential and then loosely by DFT, which in a few left the potential's cell as it was.", "In our tests the cohesive energies of 22 transition metals missed by 0.4 eV per atom on average, and a compound carries its elements' errors in proportion.", "The states at the Fermi level are averaged over about 0.1 eV.", "A label such as Ca1 counts that element's sites, in the structure's order.", "The formation energy is relative to fcc Ca, double hcp La and fcc Ag.", "Our list of phases has no other structure of this formula, so none was compared."], "caution": "Some of these results are doubtful; see the notes after them.", "values": {"formation_energy_eV_per_atom": -0.111, "energy_above_hull_meV_per_atom": 87, "cohesive_energy_eV_per_atom": 2.68, "band_gap_eV": 0.0, "states_at_fermi_level_per_eV_per_atom": 0.83, "unenhanced_sommerfeld_coefficient_mJ_per_K2_per_mol_of_atoms": 1.96, "density_g_per_cm3": 3.7, "volume_Å3_per_atom": 33.01, "magnetic_order": "antiferromagnetic", "kind_of_order_is_decided_in_this_method": true, "net_moment_μB_per_formula_unit": 0.0, "dimensions_of_bonding": 3, "is_polar": false, "nearest_neighbours_Å": {"Ca–Ag": 3.04, "La–Ag": 3.22}, "neighbours": {"Ca1": "2 Ag at 3.07 and 3.13 Å (115° apart), 1 La at 3.79 Å and 9 Ca at 3.91 to 4.08 Å", "Ca2": "4 Ag (1 at 3.04, 1 at 3.08 and 2 at 3.49 Å, the nearest two 107° apart), 1 La at 3.68 Å and 5 Ca (2 at 3.71, 2 at 3.73 and 1 at 3.93 Å)", "Ca3": "4 Ag at 3.21 to 3.34 Å, 7 Ca at 3.34 to 4.08 Å and 2 La at 3.95 and 4.06 Å", "La": "4 Ag (1 at 3.22, 2 at 3.51 and 1 at 3.53 Å) and 6 Ca at 3.68 to 4.06 Å", "Ag1": "8 Ca at 3.07 to 3.49 Å and 1 La at 3.22 Å", "Ag2": "6 Ca at 3.04 to 3.33 Å and 3 La (2 at 3.51 and 1 at 3.53 Å)"}, "shortest_distances_of_other_pairs_Å": {"Ag–Ag": 3.96}, "lowest_mixture_of_other_formulas": [{"formula": "Ca5Ag3", "space_group": "I4/mcm", "share_of_atoms": 0.571, "formation_energy_eV_per_atom": -0.257, "structure_is_from": "the Materials Project"}, {"formula": "Ca3Ag", "space_group": "Pnma", "share_of_atoms": 0.286, "formation_energy_eV_per_atom": -0.178, "structure_is_by_analogy": true}, {"formula": "La", "share_of_atoms": 0.143}], "energy_above_that_mixture_meV_per_atom": 87}, "structure": {"cell": {"a": 8.466, "b": 6.699, "c": 8.833, "beta": 112.71}, "sites": [["Ca", "2e", 0.1094, 0.25, 0.4793], ["Ca", "2e", 0.8443, 0.25, 0.7594], ["Ca", "4f", 0.2678, 0.5009, 0.9172], ["La", "2e", 0.4904, 0.25, 0.3538], ["Ag", "2e", 0.0879, 0.25, 0.1239], ["Ag", "2e", 0.4811, 0.25, 0.7503]], "relaxed_in": "r²SCAN", "before_relaxation": {"source": "a calculated one from the Alexandria database", "space_group": "P2_1/m", "cell": {"a": 8.56, "b": 6.696, "c": 8.69, "beta": 112.32}, "sites": [["Ca", "2e", 0.1074, 0.25, 0.4795], ["Ca", "2e", 0.8459, 0.25, 0.7566], ["Ca", "4f", 0.2693, 0.5015, 0.9145], ["La", "2e", 0.4883, 0.25, 0.3532], ["Ag", "2e", 0.091, 0.25, 0.123], ["Ag", "2e", 0.4816, 0.25, 0.7432]]}}, "notes_on_the_results": {"notes": ["Only some starts reach its moments, and DFT often gives such a metal moments that the real one lacks, so this one's may not be real."]}, "run_times": {"relaxation_and_ground_state": ["The learned potential PET-MAD, first guess at the structure, which DFT may not use (14 atoms): 11 s on 4 vCPUs (AMD EPYC).", "r²SCAN single point, 2 runs (14 atoms): 28 s (72 k-points, light settings) and 2.0 min (24 k-points, spin-polarised) on 4 vCPUs (Intel Xeon).", "r²SCAN single point, 18 runs: from 13 s (14 atoms, 192 k-points) to 4.2 min (28 atoms, 36 k-points, spin-polarised, light settings) on 16 vCPUs, summing to 32 min.", "r²SCAN relaxation, 3 runs (5 steps): from 40 s (14 atoms, 90 k-points) to 3.2 min (28 atoms, 50 k-points, spin-polarised) on 16 vCPUs (Intel Xeon), summing to 6.2 min.", "r²SCAN single point with band energies (28 atoms, 108 k-points, bands at 112 k-points, spin-polarised): 3.6 min on 16 vCPUs (AMD EPYC).", "Together these used 11 vCPU-hours."]}}